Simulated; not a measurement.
{"formula": "Ta5Cr4Mn", "space_group": "P4/mmm", "property": "optical response and colour of a metal", "method": {"name": "r²SCAN", "program": "dft", "known_error": "In our tests on 21 metals, its reflectance near 633 nm missed the measured one by 4 percentage points in the median, but by 19 to 28 in copper, TiN and AuAl₂, and in an earlier test by 38 in VN."}, "notes": ["The spectrum is that of independent particles, without local fields or spin–orbit coupling. The free electrons' damping isn't calculated, but taken as 0.1 eV. The transitions between bands are smeared by 0.1 eV, and their lifetimes, which would smooth peaks and dips, are left out.", "A reflectance is a flat surface's at normal incidence, and the colour is that of its mirror reflection in daylight. They and ε are means over polarisations. The film is free-standing and has that mean ε, and the sunlight is AM1.5G. The sphere is far smaller than the wavelength, and a value for a range is a mean over photon energy.", "These are the figures of the magnetic order that is given, and can change much with that order. The plasma energy and colour can be far off if the moments are false.", "The lowest plasmon is taken as the first energy at which ε₁ rises through zero with an ε₂ under 2, or under 5 if that zero is sharp. The strongest peak of energy loss can lie far higher. Over 8 eV ε₁ often grazes zero, so the plasmon can be many eV wide, and another zero could have counted. Its energy hasn't been tested against measurement.", "The remaining notes are on the crystal's structure and ground state.", "r²SCAN puts the magnetic metals Cr, Fe and Co too low in energy beside many of their compounds, so one that has been made can seem unstable, most of all where that element is among its competing phases.", "r²SCAN can give a metal moments that are too large, or that the real one lacks, and can choose the wrong order."], "structure": {"cell": {"a": 3.079, "c": 15.494}, "sites": [["Ta", "1a", 0, 0, 0], ["Ta", "2g", 0, 0, 0.2013], ["Ta", "2g", 0, 0, 0.4024], ["Cr", "2h", 0.5, 0.5, 0.1012], ["Cr", "2h", 0.5, 0.5, 0.3012], ["Mn", "1d", 0.5, 0.5, 0.5]], "relaxed_in": "r²SCAN", "starting_structure": "a calculated one from the Alexandria database"}, "values": {"unscreened_plasma_energy_of_free_electrons_eV": 5.16, "least_unscreened_plasma_energy_over_polarisations_eV": 3.9, "polarisation_of_plasmon_and_onset": "across c", "lowest_plasmon_eV": 22.68, "interband_onset_eV": null, "reflectance_percent": {"450 nm": 55, "550 nm": 53, "633 nm": 52, "650 nm": 52}, "permittivity_at_633_nm": {"ε1": 9.3, "ε2": 23}, "interband_ε2": {"0.5 eV": 42, "0.75 eV": 43, "1 eV": 38, "1.25 eV": 23, "1.5 eV": 20, "2 eV": 23, "3 eV": 26, "5 eV": 15}, "colour_CIELAB": {"L*": 78, "a*": 0, "b*": -2, "C*": 2}, "sunlight_absorbed_by_an_opaque_piece_percent": 42, "daylight_through_a_10_nm_film_percent": 18, "width_of_hyperbolic_range_eV": 0.0, "absorption_of_a_small_sphere_in_water_um2_per_um3": {"400 to 700 nm": 8.8, "700 to 1350 nm": 5.4}, "mean_interband_ε2_from_800_to_2500_nm": 33}, "ground_state": {"method": "r²SCAN", "program": "dft", "energy_above_hull_meV_per_atom": 68, "magnetic_order": "antiferromagnetic"}, "notes_on_the_results": {"notes": ["The free electrons' plasma energy is 5.16 eV (5.7 across c and 3.9 along c). The plasmon is given for light polarised across c, where the crystal conducts best. That polarisation's ε₁ first rises through zero at 1.25 eV, but with an ε₂ of 25 that is too damped to count as a plasmon. The lowest zero that is sharp, or has little loss, is the plasmon at 22.68 eV.", "Up to 8 eV, the mean ε₂ of the transitions between bands has a local peak of 26 at 2.8 eV. For light polarised across c, the ε₂ of the transitions between bands is already over 1 at 0.3 eV, the lowest energy that is looked at, so no onset is given. A clear window, in which it stays under 1 just above the plasmon, is looked for only where the plasmon lies under 5 eV.", "At 633 nm, depending on the polarisation, it reflects 53% across c and 50% along c, a contrast of 3 points.", "The absorption of a small sphere of it in water has no strong, clear peak between 0.5 and 5 eV, but rises to 36 μm² per μm³ by 5 eV. The sphere's plasmon needs ε₁ near −3.5 and a small ε₂.", "From 1.26 eV to 1.46 eV, ε₁ is negative for one polarisation and positive for another. But to count as hyperbolic it has to be larger in size than ε₂ in both, and no such range is 0.05 eV wide. Within that stretch it comes nearest at 1.43 eV, where ε is 2.1 + 22i across c and −1.9 + 19i along c."]}, "run_times": {"this_property": ["r²SCAN single point with independent-particle optics (10 atoms, 576 k-points, 288-point k-mesh for the optics, 166 bands, k·p interpolation between the k-points, spin-polarised): 9.8 min on 4 vCPUs (Intel Xeon)."]}}